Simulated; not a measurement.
{"formula": "Nb2Ni2Pt", "space_group": "P4/mbm", "property": "Bader charges", "method": {"name": "r²SCAN, with Bader's analysis of the density", "program": "our DFT code", "known_error": "In our tests on over 100 crystals, our DFT code's and VASP's mean charges of an element differed by 0.01 e in the median, and by about 0.3 e at most, in perchlorates, where our DFT code's match a calculation with all the electrons."}, "notes": ["A Bader charge is not an oxidation state: in a salt it's usually smaller, and in an alloy it also counts how the atoms share the space.", "Our own script averages the atoms' charges, and gives any maximum of the density on a bond between two like atoms of a non-metal or metalloid to those atoms.", "Electrons between the atoms, as in an electride, count as an atom's unless the density has a maximum there.", "The values leave out spin–orbit coupling."], "values": {"mean_charges_e": {"Nb": 1.39, "Ni": -0.79, "Pt": -1.2}, "mean_basin_volumes_Å3": {"Nb": 12.9, "Ni": 12.8, "Pt": 20.3}}, "structure": {"cell": {"a": 6.623, "c": 3.274}, "sites": [["Nb", "4g", 0.175, 0.675, 0], ["Ni", "4h", 0.3734, 0.8734, 0.5], ["Pt", "2b", 0, 0, 0.5]], "relaxed_in": "r²SCAN", "starting_structure": "a calculated one from the Alexandria database"}, "ground_state": {"method": "r²SCAN", "program": "our DFT code", "energy_above_hull_meV_per_atom": 46, "magnetic_order": "none"}, "run_times": {"this_property": ["Our DFT code, r²SCAN single point with Bader charges (10 atoms, 648 k-points): 49 s on 4 vCPUs (Intel Xeon)."]}}